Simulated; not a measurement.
{"formula": "Sr3SnO", "space_group": "Pm-3m", "property": "point defect", "of": {"defect": "O vacancy"}, "method": {"name": "r²SCAN+rVV10 supercell at one k-point, searched from several starting structures in PBEsol, corrected for its size, and set against HSE06's band edges", "program": "VASP 6.6.1, with our DFT code for the band edges and the permittivity, and pydefect 0.10.1 for the correction", "known_error": "Seven anion vacancies' levels were 0.6 eV from measured ones on average; formation energies were 0.5 eV off for Schottky and Frenkel pairs, nearly all in halides, and a like calculation of neutral oxygen vacancies was 0.8 eV off; those tests had no host whose gap r²SCAN closes."}, "notes": ["O₂ is taken as no richer than at 1000 K and 1 bar, and all else is at 0 K.", "The values leave out spin–orbit coupling."], "caution": "Some of these results are doubtful; see the notes after them.", "values": {"host_band_gap_eV": 0.16, "stable_charges": [1, 0], "further_charges_may_be_stable": true, "transition_levels": [{"charges": "+1/0", "above_valence_band_eV": 0.15, "below_conduction_band_eV": 0.01}], "formation_energy_with_fermi_level_at_valence_band_top_eV": {"+1": 0.58, "0": 0.73}, "formation_energy_with_fermi_level_in_mid_gap_eV": 0.66, "growth_for_these_energies": {"favours_the_defect": "most", "chemical_potentials_from_elements_at_0_K_eV": {"O": -6.41}, "in_equilibrium_with": ["elemental Sr", "solid Sr₂Sn from the Materials Project"]}, "opposite_growth": {"chemical_potentials_from_elements_at_0_K_eV": {"O": -5.09}, "in_equilibrium_with": ["solid SrO from the Materials Project", "solid SrSn from the Materials Project"], "adds_to_formation_energy_eV": 1.32}, "unpaired_electrons": {"+1": 1, "0": 0}}, "structure": {"cell": {"a": 5.121}, "sites": [["Sr", "3c", 0, 0.5, 0.5], ["Sn", "1a", 0, 0, 0], ["O", "1b", 0.5, 0.5, 0.5]], "relaxed_in": "r²SCAN+rVV10", "starting_structure": "a calculated one from the Materials Project"}, "ground_state": {"method": "r²SCAN+rVV10", "program": "our DFT code", "energy_above_hull_meV_per_atom": 0, "magnetic_order": "none"}, "notes_on_the_results": {"notes": ["Charges from +2 to 0 were calculated, in a supercell of 50 atoms whose images lie 11.5 Å apart. There, at one mean-value k-point, away from Γ, VASP relaxed five defect structures with PBEsol, and then, with r²SCAN+rVV10, the best at each charge that the defect held. A relaxation stops, often at its first step in the second functional, once it is predicted to gain under 4 meV more in the first or 8 meV in the second, and that gain is counted. One that runs out of steps may have up to 50 meV left. The size correction (after Kumagai and Oba) uses a static permittivity of 47, from our DFT code's perturbation theory with r²SCAN. That functional gives this crystal next to no gap, so the permittivity is a rough one, from a coarse k-mesh that avoids the points of high symmetry.", "Aligned by the mean electrostatic potential, HSE06's valence-band top lies 0.12 eV below r²SCAN+rVV10's, and its conduction-band bottom 0.04 eV above r²SCAN+rVV10's, whose gap is 0.00 eV with the supercell's settings. Since its bands meet or nearly do, r²SCAN+rVV10's edges needn't be the same states as HSE06's, so whatever rests on them is rough. Unless it is said below, a deep level stays put while those edges move, so its depth changes by that edge's shift.", "At a charge of +1, with one unpaired electron and 68% of the atoms' spin on six Sr, its 6 nearest Sr (at first 2.56 Å away) move about 0.15 Å outwards. At a charge of 0, its 6 nearest Sr (at first 2.56 Å away) move about 0.05 Å outwards.", "No run was made at a negative charge, since the search stops where PBEsol shows no level of the defect's own for more electrons, so such a state isn't ruled out.", "With the Fermi level at the valence-band top, the formation energy is 1.74 eV at a charge of +2. By these runs that charge is never stable, and in a larger cell the defect may not keep it.", "The remaining notes are on the crystal's structure and ground state.", "The ground state's bands, in r²SCAN+rVV10, touch or overlap only slightly, and that functional can close a real gap."]}, "run_times": {"this_property": ["Our DFT code, r²SCAN single point, 2 runs (5 atoms): 6 s (5×5×5 k-mesh) and 9 s (686 k-points) on 4 vCPUs (AMD EPYC).", "Our DFT code, r²SCAN single point with band energies, 4 runs (5 atoms): from 5 s (128 k-points, bands at 4 k-points) to 22 s (500 k-points, bands at 204 k-points) on 4 vCPUs (AMD EPYC), summing to 47 s.", "Our DFT code, HSE06 single point (5 atoms, 108 k-points): 8 s on 16 vCPUs (AMD EPYC).", "Our DFT code, HSE06 single point with band energies, 3 runs (5 atoms, 108 k-points, bands at 2 k-points): 16 to 23 s each on 16 vCPUs (AMD EPYC), summing to 59 s.", "Our DFT code, r²SCAN DFPT permittivity and Born charges with their ground state (5 atoms, 54 k-points): 31 s on 4 vCPUs (AMD EPYC).", "Our DFT code, r²SCAN DFPT Γ-point phonons with their ground state (5 atoms, 54 k-points): 1.8 min on 4 vCPUs (AMD EPYC).", "pydefect, finite-size charge corrections, 5 runs: 2 to 3 s each on 4 vCPUs, summing to 11 s.", "Its runs, timed or not, include those on the perfect crystal, and any on an element, but not those behind its hull of competing phases."]}}